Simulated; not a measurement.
{"formula": "Ba2Sn", "space_group": "Fm-3m", "property": "barrier to an atom's migration", "of": {"atom": "Sn", "mechanism": "interstitial", "path": "the easiest"}, "method": {"name": "r²SCAN in a supercell, on paths from nudged elastic bands in the learned potential PET-MAD", "program": "The DFT code, with UPET 0.3.1 and ASE 3.30 for the paths", "known_error": "For insulators' own interstitials we have compared only four barriers with measurements, and plain r²SCAN was 0.2 to 0.4 eV too low for F in three fluorites, and 0.06 for Ag in AgBr."}, "notes": ["The barrier is the least energy, above the lowest form of one isolated interstitial, at which the hops that were found join into an endless path. The energy to make the interstitial, its binding to other defects, and zero-point motion are left out.", "The supercell has 48 atoms and repeats every 14.6 Å, with the crystal's lattice held. The supercell is neutral, but its interstitial may pass charge to the crystal's bands, and a real one may be charged.", "The potential's own figures and the hops' lengths come from structures that the learned potential PET-MAD relaxed and DFT didn't. The potential was trained on r²SCAN.", "For such a defect a potential can be much farther from DFT than for a simple ion in a salt.", "The search follows a limited number of forms and hops, and can miss a lower path.", "Fixed settings of the search for hops, unless a run says otherwise: BFGS relaxes the defect's forms to 0.015 eV/Å or for 150 steps, whichever comes first. Each hop is first relaxed halfway along, in up to 5 of the roomiest ways past the atoms in between. Only hops that may bear on a barrier, and a few more, get a band, by one of those ways. Another way gets one only if its middle lies below that band's top, so a lower way can be missed. A band starts with 5 to 9 images between its ends, and has springs of 1 eV/Å² and the improved tangent. FIRE moves it to 0.3 eV/Å or for 25 steps, and then, with its top image climbing and looser limits for the others, to 0.04 eV/Å or for 80 steps. A band that passes a resting place is split there. A top image that hasn't settled is then moved on its own, by BFGS. A hop is given up if its ends relax to other places, if over 0.12 eV/Å is left on its top image, or if an atom jumps over 2.2 Å between images. In a larger cell BFGS relaxes each form and saddle to 0.01 eV/Å or for 110 steps, with a saddle kept from moving along its unstable mode, or along its band if none is found. It counts as lost there if its fastest atom's distance to one of its 4 nearest neighbours changes by over 0.3 Å. Any band still running 120 minutes into the search is stopped, and so is any relaxation at 180 minutes.", "Fixed settings of the denser bands in PET-MAD: up to 12 hops that still have no saddle, and may decide the easiest path or the barrier that was asked for, get such bands from two starts, and keep the lower. Those have 7 to 35 images between their ends, whatever number the run has set, and springs of 5 eV/Å². FIRE moves them whole for up to 250 steps, and only then do their top images climb, by BFGS. They are given up 220 minutes into the search, and in this potential the search's other two limits on time are 180 minutes longer than usual.", "Fixed settings of DFT's correction of a hop: it takes up to 10 quasi-Newton steps, which start from the potential's force constants and move no atom over 0.2 Å. They end once the next is predicted to change the energy by under 0.02 eV, or 0.06 after the last that is allowed, and that change is added. A saddle whose first forces reach 0.15 eV/Å (rms) is also tested by a step off it, if any step is left.", "The values leave out spin–orbit coupling."], "caution": "Some of these results are doubtful; see the notes after them.", "structure": {"cell": {"a": 8.425}, "sites": [["Ba", "8c", 0.25, 0.25, 0.25], ["Sn", "4a", 0, 0, 0]], "relaxed_in": "r²SCAN", "starting_structure": "a calculated one from the Alexandria database"}, "values": {"barrier_eV": 0.75, "path_crosses_the_crystal": "in all three directions", "hops_calculated_in_DFT": [{"between": "two like interstitial sites", "length_Å": 5.96, "direction": "along ⟨110⟩", "saddle_above_the_lowest_form_eV": 0.75}, {"between": "two like interstitial sites", "atoms_move_by_Å": [4.21, 4.21], "saddle_above_the_lowest_form_eV": 0.86}], "neighbours_of_the_moving_atom": {"at_the_limiting_saddle": "1 Sn at 2.84 Å and 3 Ba at 3.25 to 3.37 Å", "nearest_other_atom_there": "Ba at 3.89 Å", "nearest_Sn_there_had_they_not_moved": "2.54 Å"}, "by_the_learned_potential_alone": {"barrier_without_size_correction_eV": 1.36, "energies_along_the_limiting_hop_without_size_correction_eV": [0.0, 0.2, 0.95, 1.35, 1.09, 1.05, 1.08, 1.36, 0.93, 0.17, 0.0], "limiting_hop_bows_by_Å": 1.8}}, "ground_state": {"method": "r²SCAN", "program": "dft", "energy_above_hull_meV_per_atom": 44, "magnetic_order": "none"}, "notes_on_the_results": {"notes": ["As the potential relaxes it in this supercell, without DFT, the interstitial is at (0.00, 0.00, 0.50), with 8 Ba at 3.55 Å and 6 Sn at 4.31 to 4.38 Å.", "The search tries no hop longer than 6.3 Å, and the 0.75 eV hop is nearly that long, so it may have missed a lower path.", "The barrier isn't corrected for the strain between the defect and its periodic copies, which is often worth 0.1 eV. The potential's correction, from a cell of 192 atoms (23.8 Å), wasn't applied, since the potential misses r²SCAN's energy for a form or saddle here by over 0.2 eV.", "In the potential, and before any correction for the cell's size, the limiting hop has a resting place on the way, 0.31 eV below the saddle.", "The supercell's net moment is 2.0 μB with the interstitial at rest, and 0.0 at the saddle. Each was started from one pattern of spins, and other states of the spins or orbitals, which weren't searched, could shift the barrier.", "On the potential's interstitial and saddle, r²SCAN found forces of 0.11 eV/Å (rms). Relaxing them in r²SCAN moved atoms by up to 0.28 Å. That took 1 step for the interstitial and 2 steps for the saddle.", "In the supercell the potential has 1.36 eV for the saddle that limits its own easiest path, and on the same structures, with no atom moved, a second potential, PET-OMat, has 0.85 eV.", "The remaining notes are on the crystal's structure and ground state.", "The crystal lies 44 meV per atom above another structure of this formula, one from the Materials Project in space group Pnma.", "In r²SCAN, a gap as narrow as this crystal's is often half the real one, or less."]}, "run_times": {"this_property": ["The learned potential PET-MAD, relaxations and nudged elastic bands for an interstitial's hops, then single points of the smaller cell in PET-OMat (49 atoms, at least 2 paths, minima and saddles relaxed again with 193 atoms): 26 min on 16 vCPUs (AMD EPYC).", "The learned potential PET-MAD, finite-difference Hessian to precondition DFT's steps, 3 runs (49 atoms): 25 to 29 s each on 4 vCPUs (AMD EPYC), summing to 83 s.", "r²SCAN single point, 2 runs (49 atoms, 2 k-points, spin-polarised): 70 to 71 s each on 4 vCPUs (Intel Xeon).", "r²SCAN single point, 5 runs (49 atoms, 2 k-points, spin-polarised): 35 s to 2.9 min each on 16 vCPUs, summing to 5.9 min.", "Together these used 8.6 vCPU-hours."]}}